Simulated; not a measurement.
{"formula": "W7MoSe16", "space_group": "P-6m2", "property": "Bader charges", "method": {"name": "r²SCAN+rVV10, with Bader's analysis of the density", "program": "our DFT code", "known_error": "In our tests on over 100 crystals, our DFT code's and VASP's mean charges of an element differed by 0.01 e in the median, and by about 0.3 e at most, in perchlorates, where our DFT code's match a calculation with all the electrons."}, "notes": ["A Bader charge is not an oxidation state: in a salt it's usually smaller, and in an alloy it also counts how the atoms share the space.", "Our own script averages the atoms' charges, and gives any maximum of the density on a bond between two like atoms of a non-metal or metalloid to those atoms.", "The values leave out spin–orbit coupling."], "caution": "The crystal's structure or ground state is in some doubt; see the notes after the results.", "values": {"mean_charges_e": {"W": 1.17, "Mo": 1.05, "Se": -0.58}, "mean_basin_volumes_Å3": {"W": 14.2, "Mo": 13.7, "Se": 23.9}}, "structure": {"cell": {"a": 6.602, "c": 13.143}, "sites": [["W", "1a", 0, 0, 0], ["W", "3j", 0.5, 0.5, 0], ["W", "3k", 0.8327, 0.1673, 0.5], ["Mo", "1d", "1/3", "2/3", 0.5], ["Se", "2g", 0, 0, 0.3737], ["Se", "2h", "1/3", "2/3", 0.1267], ["Se", "6n", 0.5001, 0.4999, 0.3734], ["Se", "6n", 0.8333, 0.1667, 0.1267]], "relaxed_in": "r²SCAN+rVV10", "starting_structure": "an ordered model of a disordered alloy, made by putting other elements into a structure from the Materials Project or the Crystallography Open Database and relaxing it with the learned potential PET-OMat"}, "ground_state": {"method": "r²SCAN+rVV10", "program": "our DFT code", "energy_above_hull_meV_per_atom": 0, "magnetic_order": "none"}, "notes_on_the_results": {"notes": ["The remaining notes are on the crystal's structure and ground state.", "At its size, the gap in r²SCAN+rVV10 is typically 20 to 40% too narrow, by our tests, and can be under half the real one."]}, "run_times": {"this_property": ["Our DFT code, r²SCAN+rVV10 single point with Bader charges (24 atoms, 108 k-points): 27 s on 16 vCPUs (AMD EPYC)."]}}